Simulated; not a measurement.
{"formula": "Ce2Si2O7", "space_group": "P2_1/c", "property": "band gap and magnetic moments under pressure", "method": {"name": "r²SCAN+U (U = 1 eV on Ce), from cells of slightly less and more volume with the shape and atoms relaxed, at 0 K", "program": "dft", "known_error": "In our tests of r²SCAN on nine mostly stiff crystals without moments, the gap's dE/d ln V was on average 1.0 eV from the measured one and its dE/dP 7 meV per GPa, though a soft crystal's error per GPa can be many times that, and those tests say nothing of a magnet's slopes."}, "notes": ["The remaining notes are on the crystal's structure and ground state.", "A real form can lie above another if it is made at high pressure or temperature. DFT can also misrank two forms, as r²SCAN puts rutile above anatase, and hcp Co above bcc.", "In our tests on UO₂, CeO₂ and CeF₃, the gap in r²SCAN+U was about 1 to 3 eV too narrow (against the measured gaps in Chen and Kaltsoyannis, J. Phys. Chem. C 126, 11426, 2022; Lukens et al., Chemical Science, 2023; and Itoh et al., Journal of Luminescence, 2009).", "r²SCAN+U can choose the wrong magnetic order, or give one to a crystal that really has none."], "caution": "The crystal's structure or ground state is in some doubt; see the notes after the results.", "structure": {"cell": {"a": 5.443, "b": 8.719, "c": 14.157, "beta": 112.32}, "sites": [["Ce", "4e", 0.014, 0.1933, 0.2671], ["Ce", "4e", 0.3319, 0.1073, 0.5895], ["Si", "4e", 0.2532, 0.747, 0.0258], ["Si", "4e", 0.4485, 0.5049, 0.6796], ["O", "4e", 0.0847, 0.6451, 0.079], ["O", "4e", 0.0694, 0.7416, 0.9058], ["O", "4e", 0.2665, 0.0861, 0.7591], ["O", "4e", 0.2691, 0.5269, 0.7488], ["O", "4e", 0.2968, 0.5776, 0.5667], ["O", "4e", 0.4667, 0.156, 0.4465], ["O", "4e", 0.4766, 0.6725, 0.327]], "relaxed_in": "r²SCAN+U (U = 1 eV on Ce)", "starting_structure": "a measured one from the Crystallography Open Database"}, "values": {"gap_slope_with_pressure_meV_per_GPa": 40.3, "gap_slope_with_log_volume_eV": -3.36, "least_direct_gap_slope_with_log_volume_eV": -3.38, "log_moment_slope_with_log_volume": 0.05, "hydrostatic_bulk_modulus_GPa": 83.4}, "ground_state": {"method": "r²SCAN+U", "program": "dft", "energy_above_hull_meV_per_atom": 6, "band_gap_eV": 1.76, "magnetic_order": "ferromagnetic", "kind_of_order_is_decided_in_this_method": false}, "notes_on_the_results": {"notes": ["With 2% less and more volume (steps of 0.02 in ln V), and the shape and atoms relaxed, in the same magnetic order, the pressure changes by +1.83 and −1.51 GPa, which is a bulk modulus of 83.4 GPa. Each 1% of volume changes a by 0.47%, b by 0.23% and c by 0.18%, and the angles too.", "The r²SCAN+U gap changes by +69 meV when squeezed and by −65 meV when stretched, so dE/d ln V is −3.36 eV and dE/dP is 40.3 meV per GPa.", "The least direct gap changes by +70 meV when squeezed and by −65 meV when stretched, so its dE/d ln V is −3.38 eV and its dE/dP is 40.6 meV per GPa.", "The integral of the spin density's size, which is 0.20 μB per atom, changes by −0.11% when squeezed and by +0.11% when stretched, so d ln m/d ln V is 0.05. The net moment doesn't change.", "The remaining notes are on the crystal's structure and ground state.", "The crystal lies 6 meV per atom above another structure of this formula, in space group P4_1.", "The magnetic order is undecided, since the lowest states are too close to rank with confidence."]}, "run_times": {"this_property": ["r²SCAN+U relaxation in a fixed cell, 7 runs (44 atoms, 60 k-points, spin-polarised): from 7.8 min (3 steps) to 28 min (7 steps) on 16 vCPUs (AMD EPYC), summing to 2.4 h.", "r²SCAN+U single point with band energies, 3 runs (44 atoms, 60 k-points, bands at 35 k-points, spin-polarised): 2.6 to 22 min each on 16 vCPUs (AMD EPYC), summing to 31 min.", "Together these used 47 vCPU-hours."]}}